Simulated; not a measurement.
{"formula": "La5InSe8", "space_group": "I-4", "property": "band gap under pressure", "method": {"name": "r²SCAN+rVV10, from cells of slightly less and more volume with the shape and atoms relaxed, at 0 K", "program": "dft", "known_error": "In our tests of r²SCAN on nine mostly stiff crystals without moments, the gap's dE/d ln V was on average 1.0 eV from the measured one and its dE/dP 7 meV per GPa, though a soft crystal's error per GPa can be many times that."}, "caution": "The crystal's structure or ground state is in some doubt; see the notes after the results.", "structure": {"cell": {"a": 9.14, "c": 9.047}, "sites": [["La", "2a", 0, 0, 0], ["La", "8g", 0.1323, 0.248, 0.6203], ["In", "2c", 0, 0.5, 0.25], ["Se", "8g", 0.075, 0.3196, 0.9396], ["Se", "8g", 0.0769, 0.1666, 0.2998]], "relaxed_in": "r²SCAN+rVV10", "starting_structure": "a guess, made by putting other elements into another crystal's structure, and relaxing or resizing it with learned potentials"}, "values": {"gap_slope_with_pressure_meV_per_GPa": -69.8, "gap_slope_with_log_volume_eV": 4.35, "least_direct_gap_slope_with_log_volume_eV": 3.17, "hydrostatic_bulk_modulus_GPa": 62.3}, "ground_state": {"method": "r²SCAN+rVV10", "program": "dft", "energy_above_hull_meV_per_atom": 16, "band_gap_eV": 0.93, "magnetic_order": "none"}, "notes_on_the_results": {"notes": ["With 2% less and more volume (steps of 0.02 in ln V), and the shape and atoms relaxed, the pressure changes by +1.31 and −1.19 GPa, which is a bulk modulus of 62.3 GPa. Each 1% of volume changes a by 0.35% and c by 0.30%.", "The r²SCAN+rVV10 gap changes by −87 meV when squeezed and by +87 meV when stretched, so dE/d ln V is 4.35 eV and dE/dP is −69.8 meV per GPa.", "The least direct gap changes by −64 meV when squeezed and by +63 meV when stretched, so its dE/d ln V is 3.17 eV and its dE/dP is −50.8 meV per GPa.", "The remaining notes are on the crystal's structure and ground state.", "At its size, the gap in r²SCAN+rVV10 is typically 20 to 40% too narrow, by our tests, and can be under half the real one."]}, "run_times": {"this_property": ["r²SCAN+rVV10 relaxation in a fixed cell, 5 runs (14 atoms, 96 k-points): from 16 s (1 step) to 35 s (4 steps) on 16 vCPUs (AMD EPYC), summing to 2.2 min.", "r²SCAN+rVV10 single point with band energies, 2 runs (14 atoms, 4×4×4 k-mesh, bands at 15 k-points): 11 to 13 s each on 16 vCPUs (AMD EPYC).", "r²SCAN+rVV10 single point with band energies (14 atoms, 3×3×3 k-mesh, bands at 15 k-points): 24 s on 4 vCPUs (AMD EPYC).", "Together these used 43 vCPU-minutes."]}}